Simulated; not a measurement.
{"material": "amorphous Si₇₁P₁₈Li₁₁ oxide", "nominal_atomic_percent": {"Li": 3.76, "O": 65.81, "P": 6.15, "Si": 24.27}, "how_its_cells_were_made": "The learned potential PET-MAD-S 1.6 cooled 6 melts of about 100 atoms (starting temperature 4200 to 4500 K) at 120 K/ps, with its pressure corrected to DFT's, to 45% of their starting temperature, and then to 300 K in a few ps. VASP, in r²SCAN+rVV10 without spin, then relaxed each glass's atoms and volume at 0 K. Springs kept the hot anions from pairing. So fast a quench leaves more disorder than a real glass has, and the composition may really crystallise or unmix.", "cell": "Number 5 of 6. One cell's values scatter about the glass's.", "atoms_in_the_cell": {"Li": 4, "O": 67, "P": 6, "Si": 25}, "structure": {"method": "A learned potential's quench, last relaxed in r²SCAN+rVV10 by our DFT code.", "cubic_cell_side_angstrom": 11.383, "positions_angstrom": {"Li": [[10.78, 8.73, 9.86], [1.12, 7.33, 4.41], [10.39, 8.45, 4.65], [4.54, 7.27, 1.85]], "O": [[5.43, 1.36, 1.21], [6.67, 6.55, 6.09], [2.96, 10.78, 5.19], [8.71, 5.61, 4.63], [2.56, 9.03, 7.19], [2.76, 10.62, 2.58], [10.5, 2.04, 1.21], [10.44, 0.83, 8.18], [5.48, 3.5, 2.54], [5.26, 6.14, 3.0], [6.14, 9.05, 6.57], [10.02, 10.79, 6.1], [2.33, 6.54, 8.36], [11.12, 1.87, 5.91], [0.4, 10.69, 1.63], [5.41, 5.94, 10.36], [10.76, 4.27, 4.91], [8.23, 10.25, 7.7], [0.89, 9.06, 5.08], [7.38, 7.43, 11.09], [9.09, 8.49, 6.06], [5.15, 8.74, 0.44], [2.94, 8.1, 0.73], [2.47, 10.44, 0.15], [8.72, 2.81, 8.83], [6.57, 0.13, 5.94], [7.81, 10.44, 3.89], [2.12, 5.88, 4.73], [9.97, 4.75, 2.58], [3.38, 4.75, 6.6], [10.48, 9.25, 8.1], [5.85, 10.93, 8.38], [4.51, 7.3, 7.48], [8.71, 0.15, 1.66], [3.91, 4.16, 4.3], [6.96, 10.0, 10.45], [6.44, 4.37, 4.81], [10.06, 9.28, 0.1], [11.17, 2.72, 9.76], [1.33, 4.15, 8.08], [1.76, 1.22, 1.31], [0.64, 8.23, 1.77], [6.81, 7.43, 8.59], [0.44, 2.17, 3.45], [1.62, 6.15, 1.24], [0.94, 4.88, 10.49], [6.53, 1.35, 3.63], [7.4, 9.26, 1.62], [7.83, 2.38, 0.6], [5.59, 3.38, 10.81], [7.82, 5.21, 9.55], [3.5, 8.6, 9.61], [3.8, 4.35, 9.05], [3.4, 4.62, 0.2], [6.4, 1.03, 10.22], [0.9, 7.72, 10.67], [9.85, 9.39, 2.75], [5.16, 10.52, 3.84], [4.56, 10.74, 10.49], [10.25, 4.92, 8.66], [1.82, 3.39, 5.27], [3.93, 1.36, 3.44], [9.4, 0.91, 10.55], [1.12, 11.17, 6.84], [10.82, 6.67, 4.06], [1.27, 3.64, 1.43], [8.11, 4.56, 6.98]], "P": [[1.86, 11.07, 1.4], [10.1, 5.37, 3.91], [9.52, 9.55, 7.01], [2.76, 4.64, 5.18], [1.47, 7.56, 0.63], [5.93, 11.0, 9.91]], "Si": [[6.06, 7.55, 7.16], [7.51, 5.26, 5.63], [0.3, 2.95, 4.86], [3.73, 9.27, 11.07], [3.68, 11.18, 3.85], [6.76, 10.42, 7.1], [8.71, 4.4, 8.46], [4.56, 4.56, 10.46], [9.12, 1.37, 0.69], [11.07, 0.49, 6.75], [5.31, 1.93, 2.75], [9.91, 1.8, 9.31], [6.87, 6.47, 9.88], [8.45, 10.16, 2.45], [2.7, 5.0, 8.06], [0.55, 2.29, 1.86], [1.81, 4.75, 0.44], [3.18, 7.93, 8.16], [5.34, 4.73, 3.63], [0.2, 4.19, 9.23], [6.32, 2.12, 0.09], [6.52, 11.29, 4.34], [1.8, 9.92, 6.03], [10.83, 9.32, 1.44], [6.77, 8.82, 0.23]]}}, "density": {"method": "The volume that VASP's r²SCAN+rVV10 gave after the learned potential's quench.", "known_error": "It was 4% from the measured density (root mean square) in 45 oxide glasses and dense films.", "g_per_cm3": 2.24}, "thermal_conductivity": {"method": "Calculated by the harmonic theory of Allen and Feldman, in r²SCAN+rVV10 without spin, by our plane-wave PAW DFT code. That relaxed the cell's atoms again at its volume, to 0.003 eV/Å, and found its force constants by perturbation theory, at 500 eV and Γ. They were interpolated to 4×4×4 wavevectors, with the long-ranged forces of the Born charges. A mode's diffusivity sums its couplings to the others by the heat flux, and we gave that sum's delta function a Gaussian's standard deviation of 1.5 meV, which is four spacings of the lower half of the modes. The modes have Bose–Einstein statistics, and the structure is frozen at every temperature. Anharmonicity, the long free paths of sound waves, any electrons' heat and a film's interfaces are left out.", "known_error": "It usually reads low, and it failed its check on films. For about 55 bulk oxide glasses at room temperature, it gave a median 0.8 of the measured value, and 0.65 to 1.1 for eight in ten. About a quarter of those were measured as diffusivities, which we multiplied by our own heat capacities. For 19 oxide and nitride films the median was 0.8 too, but that range was 0.5 to 1.6, and it predicted the changes between one laboratory's films no better than assuming none. In–Zn and In–Ga–Zn oxides read 0.45 to 0.75, and no oxide of Hf or Zr could be checked. Other temperatures are nearly unchecked, and the cold values can be much lower still, as Si₃N₄'s was at 100 K.", "at_300_k_w_per_m_k": 0.894, "along_x_y_and_z_at_300_k_w_per_m_k": [1.02, 0.851, 0.815], "by_temperature_w_per_m_k": {"100 K": 0.443, "150 K": 0.617, "200 K": 0.74, "250 K": 0.828, "300 K": 0.894, "400 K": 0.985, "500 K": 1.04, "600 K": 1.08}}, "dielectric_response": {"method": "Perturbation theory in r²SCAN+rVV10 by our DFT code, on a shifted 2×2×2 mesh, with the ions' part from the harmonic modes at Γ. One soft mode can dominate that part in a cell.", "known_error": "These weren't themselves checked against measurements. In 356 oxide cells both constants were a median 2% above those of a method in VASP, whose static constant erred by about 25% against measured oxides. That one was 1.6 to 1.8 times too high for five of nine films with much La or Zr, and only 0.4 to 0.6 of the four highest measured constants, those of Nb₂O₅, SrTa₂O₆, LaLuO₃ and a bismuth borate.", "electronic_dielectric_constant": 2.18, "static_dielectric_constant": 4.21, "mean_born_charges_e": {"Li": 1.07, "O": -1.59, "P": 3.38, "Si": 3.28}}, "run_times": ["r²SCAN+rVV10 relaxation, perturbation theory with a field and Allen–Feldman sums in our DFT code (102 atoms): 363 s on 16 vCPUs (AMD EPYC)."]}